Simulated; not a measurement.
{"formula": "Sr2Ag3RuO6", "space_group": "C2/m", "property": "altermagnetism and spin splitting", "method": {"name": "r²SCAN", "program": "dft", "known_error": "Its classing of a given order agreed with a second analysis for all 137 antiferromagnets in our tests, so it is as sure as the calculated order and structure."}, "notes": ["The remaining notes are on the crystal's structure and ground state.", "r²SCAN can choose the wrong magnetic order, or give one to a crystal that really has none."], "caution": "The crystal's structure or ground state is in some doubt; see the notes after the results.", "structure": {"cell": {"a": 6.035, "b": 10.613, "c": 6.568, "beta": 108.94}, "sites": [["Ag", "2a", 0, 0, 0], ["Ag", "4g", 0, 0.3655, 0], ["Sr", "4h", 0, 0.1672, 0.5], ["Ru", "2d", 0, 0.5, 0.5], ["O", "4i", 0.1653, 0, 0.3272], ["O", "8j", 0.0733, 0.3646, 0.3275]], "relaxed_in": "r²SCAN", "starting_structure": "a calculated one from the Alexandria database"}, "values": {"is_altermagnet": false, "largest_spin_moment_within_a_sphere_μB": 1.59}, "ground_state": {"method": "r²SCAN", "program": "dft", "energy_above_hull_meV_per_atom": 38, "magnetic_order": "antiferromagnetic"}, "notes_on_the_results": {"notes": ["In the calculated order, spins are parallel out to 6.10 Å, and opposed in all of the Ru–Ru pairs at 6.57 Å and in all at 7.34 Å. The real crystal's pattern can be another.", "It isn't an altermagnet, since a translation takes one spin's atoms to the other's, which makes the two spins' bands the same at every k-point. None of the orders that were searched is one.", "The remaining notes are on the crystal's structure and ground state.", "Without a U, the gap in r²SCAN of a compound with moments on an open d shell can be several times too narrow.", "The ground state leaves out spin–orbit coupling, which is strong on Ru, and can change or remove the moments, and with them the order and any gap."]}}